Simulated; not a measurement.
{"formula": "Hf4RhZn", "space_group": "P4/mmm", "property": "relaxed structure and formation energy", "method": {"name": "r²SCAN", "program": "dft", "known_error": "On alloys and other crystals with few anions or none in our tests, it missed measured formation enthalpies by 0.05 eV per atom and volumes by 1.5% on average. Its competing phases and elements may have used any of our builds. Put on one zero, their energies agreed within 0.13 meV per atom in nine of ten, but about one magnetic run in fifty ended in another state."}, "notes": ["A learned potential took the relaxation's first steps, and DFT finished it. No distortion of lower symmetry was looked for, except any that an order of spins or orbitals brings, so the crystal may be unstable against one.", "The values with spin–orbit coupling rest on a further run, with no atom moved. All the others leave it out.", "The hull is built from a list of measured and predicted phases of these elements, in the same method. Most of those were relaxed by a learned potential and then loosely by DFT, which in a few left the potential's cell as it was.", "In our tests the cohesive energies of 22 transition metals missed by 0.4 eV per atom on average, and a compound carries its elements' errors in proportion.", "The states at the Fermi level are averaged over about 0.1 eV.", "A label such as Hf1 counts that element's sites, in the structure's order.", "The formation energy is relative to hcp Hf, fcc Rh and hcp Zn.", "Our list of phases has no other structure of this formula, so none was compared."], "structure": {"cell": {"a": 3.247, "c": 10.847}, "sites": [["Hf", "2g", 0, 0, 0.3379], ["Hf", "2h", 0.5, 0.5, 0.1516], ["Rh", "1a", 0, 0, 0], ["Zn", "1d", 0.5, 0.5, 0.5]], "relaxed_in": "r²SCAN", "before_relaxation": {"source": "a guess, made by putting other elements into another crystal's structure, and relaxing or resizing it with learned potentials", "space_group": "P4/mmm", "cell": {"a": 3.244, "c": 10.896}, "sites": [["Hf", "2g", 0, 0, 0.3402], ["Hf", "2h", 0.5, 0.5, 0.1518], ["Rh", "1a", 0, 0, 0], ["Zn", "1d", 0.5, 0.5, 0.5]]}}, "values": {"formation_energy_eV_per_atom": -0.435, "energy_above_hull_meV_per_atom": 0, "cohesive_energy_eV_per_atom": 5.83, "band_gap_eV": 0.0, "states_at_fermi_level_per_eV_per_atom": 0.56, "unenhanced_sommerfeld_coefficient_mJ_per_K2_per_mol_of_atoms": 1.31, "density_g_per_cm3": 12.81, "volume_Å3_per_atom": 19.06, "magnetic_order": "none", "formation_energy_with_spin_orbit_eV_per_atom": -0.439, "band_gap_with_spin_orbit_eV": 0.0, "states_at_fermi_level_with_spin_orbit_per_eV_per_atom": 0.55, "dimensions_of_bonding": 3, "is_polar": false, "nearest_neighbours_Å": {"Hf–Rh": 2.82, "Hf–Zn": 2.89}, "neighbours": {"Hf1": "4 Zn at 2.89 Å and 9 Hf (4 at 3.06, 4 at 3.25 and 1 at 3.52 Å)", "Hf2": "4 Rh at 2.82 Å and 9 Hf (4 at 3.06, 4 at 3.25 and 1 at 3.29 Å)", "Rh": "8 Hf at 2.82 Å and 4 Rh at 3.25 Å", "Zn": "8 Hf at 2.89 Å and 4 Zn at 3.25 Å"}, "lowest_mixture_of_other_formulas": [{"formula": "Hf2Zn", "space_group": "I4/mmm", "share_of_atoms": 0.5, "formation_energy_eV_per_atom": -0.202, "structure_is_from": "the Materials Project"}, {"formula": "Hf2Rh", "space_group": "I4/mmm", "share_of_atoms": 0.5, "formation_energy_eV_per_atom": -0.641, "structure_is_by_analogy": true}], "energy_above_that_mixture_meV_per_atom": -14}, "notes_on_the_results": {"notes": ["The relaxed crystal is itself among the listed phases, one built by analogy with a form of Hf₄CuZn.", "No lower state came from starting with parallel or opposed spins."]}, "run_times": {"relaxation_and_ground_state": ["The learned potential PET-MAD, first guess at the structure, which DFT may not use (6 atoms): 14 s on 4 vCPUs (Intel Xeon).", "r²SCAN single point, 4 runs (6 atoms): from 8 s (288 k-points, light settings) to 14 s (726 k-points) on 4 vCPUs (AMD EPYC), summing to 46 s.", "r²SCAN relaxation (6 atoms, 324 k-points, 5 steps): 17 s on 4 vCPUs (AMD EPYC).", "r²SCAN single point, 6 runs (spin-polarised, light settings): from 14 s (6 atoms, 288 k-points) to 38 s (12 atoms, 144 k-points) on 4 vCPUs (AMD EPYC), summing to 2.5 min.", "r²SCAN single point with band energies (6 atoms, 392 k-points, bands at 198 k-points): 22 s on 4 vCPUs (AMD EPYC).", "r²SCAN single point with density of states (6 atoms, 243 k-points, 1,944-point k-mesh for the density of states): 14 s on 4 vCPUs (AMD EPYC).", "r²SCAN+SOC single point with density of states (6 atoms, 243 k-points, 1,944-point k-mesh for the density of states): 25 s on 16 vCPUs (AMD EPYC).", "Together these used 24 vCPU-minutes."]}}